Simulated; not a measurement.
{"formula": "CaMgSiO4", "space_group": "Pnma", "property": "relaxed structure and ground state", "method": {"name": "revPBE", "program": "dft", "in_general": "The crystal is relaxed with density functional theory in a plane-wave PAW code, using revPBE, a GGA functional, with spin. DFT starts from a learned potential's guess (PET-MAD or PET-OMat) where that lies near the starting structure, and from the starting structure too where the guess goes far. A few collinear magnetic orders are tried wherever a moment survives, and the relaxation keeps the starting symmetry unless such an order lowers it. All this is at 0 K, for perfectly ordered crystals, without zero-point energy, spin–orbit coupling, a Hubbard U or long-range dispersion forces."}, "structure": {"cell": {"a": 11.33, "b": 6.481, "c": 4.903}, "sites": [["Ca", "4c", 0.222, 0.25, 0.4801], ["Mg", "4a", 0, 0, 0], ["Si", "4c", 0.4183, 0.25, 0.9089], ["O", "4c", 0.0501, 0.25, 0.748], ["O", "4c", 0.4218, 0.25, 0.2431], ["O", "8d", 0.1475, 0.5454, 0.2712]], "relaxed_in": "revPBE", "starting_structure": "a measured one from the Crystallography Open Database", "before_relaxation": {"space_group": "Pnma", "cell": {"a": 11.11, "b": 6.389, "c": 4.828}, "sites": [["Ca", "4c", 0.2232, 0.25, 0.4775], ["Mg", "4a", 0, 0, 0], ["Si", "4c", 0.4184, 0.25, 0.911], ["O", "4c", 0.051, 0.25, 0.746], ["O", "4c", 0.4223, 0.25, 0.2457], ["O", "8d", 0.1475, 0.5457, 0.2733]]}}, "values": {"volume_Å3_per_atom": 12.86, "density_g_per_cm3": 2.89, "formation_energy_eV_per_atom": -2.809, "band_gap_eV": 4.69, "least_direct_gap_eV": 4.69, "magnetic_order": "none"}, "measured": ["Measured at an unlisted temperature: a = 11.110 Å, b = 6.389 Å and c = 4.828 Å (Pilati et al., Acta Crystallographica B, 1995; COD 2101344). The relaxed volume is 5.1% larger. In the measured cell, the relaxed fractional coordinates put every atom within 0.02 Å of its measured place."], "notes_on_the_results": {"notes": ["Relaxed CaMgSiO₄: space group Pnma, 28 atoms in the primitive cell, 12.86 Å³ per atom, 2.89 g/cm³", "Neighbours: Ca has 6 O at 2.33 to 2.54 Å [CaO₆ octahedron, angles 66 to 111°]. Mg has 6 O (2 at 2.12, 2 at 2.16 and 2 at 2.24 Å) [MgO₆ octahedron, angles 75 to 105°]. Si has 4 O (1 at 1.64, 2 at 1.66 and 1 at 1.68 Å) [SiO₄ tetrahedron, angles 102 to 116°]. O1 has 1 Si at 1.68 Å, 2 Mg at 2.12 Å and 1 Ca at 2.35 Å. O2 has 1 Si at 1.64 Å, 2 Mg at 2.24 Å and 1 Ca at 2.54 Å. O3 has 1 Si at 1.66 Å, 1 Mg at 2.16 Å and 2 Ca at 2.33 and 2.45 Å. The shortest Mg–Si distance is 2.74 Å, Ca–Si 3.06 Å, Mg–Mg 3.24 Å, Ca–Mg 3.54 Å and Si–Si 3.84 Å.", "Formation energy: −2.809 eV per atom, from fcc Ca (space group Fm-3m), hcp Mg (space group P6_3/mmc), Si (space group Fd-3m) and O₂ molecules.", "Magnetism: no moments survive from a start with parallel spins.", "Band gap (revPBE): 4.69 eV, direct, at Γ."]}, "run_times": {"this_calculation": ["revPBE single point, 2 runs (28 atoms): 32 s (24 k-points, spin-polarised) and 43 s (120 k-points) on 4 vCPUs (Intel Xeon).", "revPBE relaxation (28 atoms, 24 k-points, 7 steps): 38 s on 4 vCPUs (Intel Xeon).", "revPBE single point with band energies (28 atoms, 24 k-points, bands at 66 k-points): 12 s on 16 vCPUs (AMD EPYC).", "revPBE single point with band energies (28 atoms, 24 k-points, bands at 11 k-points): 19 s on 4 vCPUs (Intel Xeon).", "Together these used 12 vCPU-minutes."]}}